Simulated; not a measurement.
{"formula": "GdAgGe", "space_group": "P-62m", "property": "relaxed structure and ground state", "method": {"name": "r²SCAN0", "program": "dft", "in_general": "The crystal is relaxed with density functional theory in a plane-wave PAW code, using r²SCAN0, a hybrid of r²SCAN with a quarter of exact exchange, with spin. DFT starts from a learned potential's guess (PET-MAD or PET-OMat) where that lies near the starting structure, and from the starting structure too where the guess goes far. A few collinear magnetic orders are tried wherever a moment survives, and the relaxation keeps the starting symmetry unless such an order lowers it. All this is at 0 K, for perfectly ordered crystals, without zero-point energy, spin–orbit coupling, a Hubbard U or long-range dispersion forces. Here r²SCAN relaxes each crystal first and searches its magnetic orders. r²SCAN0 then relaxes it again on a coarser k-mesh, and its energy is corrected to the usual mesh by the change that r²SCAN shows between the two. In HSE06, where we tested it, that leaves an error of about 2 meV per atom in an insulator, and up to 20 in a metal. Where both functionals give a crystal no moments and a gap of over 0.15 eV, and r²SCAN shows that the coarser mesh displaces its structure, that is corrected in the same way."}, "notes": ["r²SCAN0 began from r²SCAN's result, and ran on a coarser k-mesh. Its energy is corrected to the usual mesh by the change that r²SCAN shows between the two, which in a metal leaves it uncertain by 5 to 20 meV per atom."], "values": {"volume_Å3_per_atom": 21.13, "density_g_per_cm3": 8.85, "formation_energy_eV_per_atom": -0.7, "magnetic_order": "antiferromagnetic", "net_spin_moment_μB_per_formula_unit": 0.0, "largest_atomic_spin_moment_μB": 7.13}, "structure": {"cell": {"a": 7.194, "c": 4.244}, "sites": [["Gd", "3f", 0.4158, 0, 0], ["Ag", "3g", 0.7502, 0, 0.5], ["Ge", "1a", 0, 0, 0], ["Ge", "2d", "1/3", "2/3", 0.5]], "relaxed_in": "r²SCAN0", "starting_structure": "a measured one from the Crystallography Open Database", "before_relaxation": {"space_group": "P-62m", "cell": {"a": 7.165, "c": 4.234}, "sites": [["Gd", "3f", 0.4167, 0, 0], ["Ag", "3g", 0.7513, 0, 0.5], ["Ge", "1a", 0, 0, 0], ["Ge", "2d", "1/3", "2/3", 0.5]]}}, "measured": ["Measured at an unlisted temperature: a = 7.165 Å and c = 4.234 Å (Gibson et al., Journal of Alloys and Compounds, 1996; COD 1509361). The relaxed volume is 1.1% larger. In the measured cell, the relaxed fractional coordinates put every atom within 0.01 Å of its measured place."], "notes_on_the_results": {"notes": ["Relaxed GdAgGe: space group P-62m, 9 atoms in the primitive cell, 21.13 Å³ per atom, 8.85 g/cm³", "Neighbours: Gd has 5 Ge (1 at 2.99 and 4 at 3.03 Å), 6 Ag (2 at 3.21 and 4 at 3.36 Å) and 4 Gd at 3.75 Å. Ag has 4 Ge (2 at 2.75 and 2 at 2.78 Å), 2 Ag at 3.11 Å and 6 Gd (2 at 3.21 and 4 at 3.36 Å). Ge1 has 6 Ag at 2.78 Å and 3 Gd at 2.99 Å. Ge2 has 3 Ag at 2.75 Å and 6 Gd at 3.03 Å.", "Formation energy: −0.700 eV per atom, from hcp Gd (space group P6_3/mmc, antiferromagnetic in the lowest state that our search found in r²SCAN0, unlike the real metal), fcc Ag (space group Fm-3m) and Ge (space group Fd-3m).", "Magnetism: undecided, since the lowest states are too close to rank with confidence. One has a net moment of 2.4 μB per formula unit, and the results here are for another, which is antiferromagnetic, with no net moment. That doubt is from r²SCAN's search. Spins are opposed in 1/3 of the Gd–Gd pairs at 3.75 Å and in none at 4.24 Å. The spins form (100) layers 1.1 to 2.6 Å apart, three up and three down. The moments within atomic spheres, whose radii are about 0.4 of each atom's shortest bond and so grow with it, are Gd ±7.13; Ge2 ±0.08 and ±0.03 μB. r²SCAN searched the magnetic orders from nine collinear starts, and its best with opposed spins was then relaxed in r²SCAN0, as were parallel spins. In r²SCAN0 it lies 14.7 meV per Gd below them, give or take 60 on these k-meshes, which is too little to rank them. The order that can't be ranked against this one has a net moment. In r²SCAN itself, the best order with opposed spins lies 11.0 meV per Gd below parallel spins.", "r²SCAN had relaxed the crystal to 21.10 Å³ per atom.", "Band gap (r²SCAN0): not settled. The run ends with no gap, but an unscreened hybrid keeps a slight overlap of bands that its start had, so a gap of a few tenths of an eV isn't ruled out."]}, "run_times": {"this_calculation": ["r²SCAN single point, 12 runs (spin-polarised): from 15 s (9 atoms, 225 k-points, light settings) to 1.7 min (9 atoms, 588 k-points) on 4 vCPUs, summing to 8.2 min.", "r²SCAN single point, 9 runs (spin-polarised): from 26 s (9 atoms, 576 k-points) to 80 s (18 atoms, 288 k-points) on 16 vCPUs, summing to 7.1 min.", "r²SCAN relaxation (9 atoms, 225 k-points, spin-polarised, 4 steps): 19 s on 16 vCPUs (AMD EPYC).", "r²SCAN0 single point, 2 runs (18 atoms, 32 k-points, spin-polarised): 7.9 to 8.7 min each on 32 vCPUs (AMD EPYC).", "r²SCAN0 single point, 2 runs (9 atoms, 4×4×4 k-mesh, spin-polarised): 98 s to 2.6 min each on 16 vCPUs.", "PBEsol+U single point, 4 runs (spin-polarised): from 5 s (9 atoms, 16 k-points) to 21 s (18 atoms, 6 k-points) on 4 vCPUs (AMD EPYC), summing to 44 s.", "PBEsol+U search for the lowest filling of the orbitals, 2 runs (spin-polarised, light settings): 7 s (9 atoms, 16 k-points) and 1.7 min (18 atoms, 6 k-points) on 4 vCPUs (AMD EPYC).", "r²SCAN0 relaxation (18 atoms, 32 k-points, spin-polarised, 4 steps): 21 min on 32 vCPUs (AMD EPYC).", "r²SCAN0 relaxation (9 atoms, 4×4×4 k-mesh, spin-polarised, 4 steps): 6.4 min on 16 vCPUs (AMD EPYC).", "Together these used 26 vCPU-hours."]}}